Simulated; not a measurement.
{"formula": "Ni3Rh2Pt3", "space_group": "Immm", "property": "plasma frequency and Fermi velocity", "method": {"name": "r²SCAN", "program": "The DFT code and BoltzTraP2 26.3.1", "known_error": "In our tests on 28 metals, its plasma frequencies missed the measured ones by 13% in the median and were mostly too high, most of all in the magnets Fe and FeSn, at 1.7 and 2.6 times the measured."}, "notes": ["BoltzTraP2 interpolated the bands from 2236 irreducible k-points. The sums over the Fermi surface are at 300 K, without spin–orbit coupling. The plasma frequency is Drude's, unscreened. All electrons are taken to have one mean free path λ, which isn't calculated. Correlations that make electrons heavier are left out.", "These are the figures of the magnetic order that is given, and can change much with that order.", "The remaining notes are on the crystal's structure and ground state.", "The magnetic orders were compared without spin–orbit coupling, which is strong on Rh, and can change which is lowest.", "r²SCAN can give a metal moments that are too large, or that the real one lacks, and can choose the wrong order."], "structure": {"cell": {"a": 3.682, "b": 3.793, "c": 15.317}, "sites": [["Ni", "2a", 0, 0, 0], ["Ni", "4j", 0.5, 0, 0.3744], ["Rh", "4i", 0, 0, 0.2517], ["Pt", "2c", 0.5, 0.5, 0], ["Pt", "4j", 0.5, 0, 0.1234]], "relaxed_in": "r²SCAN", "starting_structure": "a calculated one from the Alexandria database"}, "values": {"plasma_frequency_eV": 5.27, "rms_fermi_velocity_1e5_m_per_s": 4.09, "resistivity_times_mean_free_path_1e-16_ohm_m2": 8.1, "lowest_plasma_frequency_eV": 4.9, "highest_plasma_frequency_eV": 5.46, "resistivity_times_mean_free_path_along_best_axis_1e-16_ohm_m2": 7.46, "resistivity_times_mean_free_path_along_worst_axis_1e-16_ohm_m2": 9.39, "spin_polarisation_of_current_percent": -5}, "ground_state": {"method": "r²SCAN", "program": "dft", "energy_above_hull_meV_per_atom": 21, "magnetic_order": "ferromagnetic"}, "notes_on_the_results": {"notes": ["The plasma frequency is 5.46 eV along a, 5.42 along b and 4.90 along c, with a root mean square of 5.27.", "The resistivity times λ is 7.46 × 10⁻¹⁶ Ω m² along b, 7.71 along a and 9.39 along c, with a harmonic mean of 8.10.", "The mean plasma frequency is 3.63 eV for the majority spin and 3.82 eV for the minority spin, which add in squares. In these sums the two spins have 0.20 and 0.65 states per eV and atom, with root-mean-square velocities of 5.78 and 3.40 × 10⁵ m/s. With one relaxation time, the current's spin polarisation is 5%, in favour of the minority spin."]}, "run_times": {"this_property": ["r²SCAN single point with band energies, 12 runs (8 atoms, 784 k-points, spin-polarised): from 21 s (bands at 128 k-points) to 37 s (bands at 447 k-points) on 16 vCPUs (AMD EPYC), summing to 6.1 min.", "BoltzTraP2, band interpolation and Boltzmann transport, 4 runs (8 atoms, 20 bands): from 9 s (128 irreducible k-points) to 40 s (2,236 irreducible k-points) on 4 vCPUs (AMD EPYC), summing to 79 s.", "Together these used 1.7 vCPU-hours."]}}